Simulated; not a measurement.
{"formula": "CuNiF4", "space_group": "Cmmm", "property": "electric field gradients and quadrupole couplings", "method": {"name": "r²SCAN+U (U = 3 eV on Cu and 2.4 eV on Ni)", "program": "our DFT code", "known_error": "In our tests on 74 crystals, none a known magnet or with a U, 83 quadrupole couplings lay typically 10% from the measured ones, but small ones can be far off, and in four salts with nearly degenerate d orbitals Fe's Mössbauer splittings were mostly 1.6 to 3 times too large."}, "notes": ["The gradients are for atoms at rest. Vzz is the tensor's principal value of largest size. A coupling is the size of eQVzz/h, for the isotope's tabulated quadrupole moment Q (Stone, IAEA, INDC(NDS)-0833, 2021). A site's number counts its element's sites in the structure's order.", "The gradient at Ni is less sure than the known error says. In our repeats of gradients over 0.3 × 10²¹ V/m² that passed our other checks, our DFT code's and VASP's sizes differed by over a quarter at 17 of 48 sites of Ni and 12 of 44 of Ir, against 4% of all others.", "The gradients are those of the magnetic state, whose order, uneven filling of the orbitals or slight distortion can give a site a gradient or an asymmetry that the structure's symmetry forbids. Where it makes a site's atoms differ, the largest is given. An NQR line leaves out the hyperfine field of that order, which would split it.", "The remaining notes are on the crystal's structure and ground state.", "In our tests on five chlorides and bromides, the gap in r²SCAN with a U was up to 1.5 eV too narrow. We have tested no fluoride, whose gap may be several eV too narrow.", "r²SCAN+U can choose the wrong magnetic order, or give one to a crystal that really has none.", "Where Cu is beyond divalent, the gap and the moments can be false: r²SCAN with a U gave both to LaCuO₃, whose films are paramagnetic metals (Wang et al., arXiv:2504.07369, 2025)."], "caution": "The crystal's structure or ground state is in some doubt; see the notes after the results.", "values": {"sites": {"Cu": {"Vzz_1e21_V_per_m2": 30.3, "asymmetry": 0.16, "Vzz_axis": "along a (towards a neighbouring F)", "isotope": "63Cu", "quadrupole_coupling_size_MHz": 161, "highest_NQR_line_MHz": 80.9}, "Ni": {"Vzz_1e21_V_per_m2": -4.82, "asymmetry": 0.02, "isotope": "61Ni", "quadrupole_coupling_size_MHz": 18.9, "highest_NQR_line_MHz": 9.45}, "F1": {"Vzz_1e21_V_per_m2": -10.4, "asymmetry": 0.65}, "F2": {"Vzz_1e21_V_per_m2": -8.64, "asymmetry": 0.73}}}, "structure": {"cell": {"a": 6.387, "b": 6.599, "c": 3.166}, "sites": [["Cu", "2a", 0, 0, 0], ["Ni", "2c", 0.5, 0, 0.5], ["F", "4g", 0.2984, 0, 0], ["F", "4j", 0, 0.2027, 0.5]], "relaxed_in": "r²SCAN+U (U = 3 eV on Cu and 2.4 eV on Ni)", "starting_structure": "a calculated one from the Open Quantum Materials Database"}, "ground_state": {"method": "r²SCAN+U", "program": "our DFT code", "energy_above_hull_meV_per_atom": 18, "magnetic_order": "ferrimagnetic"}, "notes_on_the_results": {"notes": ["By Löwdin's projections, Cu's d orbitals hold 9.14 electrons, and dxy + dx²−y² − (dxz + dyz)/2 − dz² is +0.81, with z along the axis of Vzz. These counts move charge from anions to cations, so they compare only between sites with like neighbours, and to about 0.03 electron. A positive imbalance makes Vzz more positive, but uneven p orbitals, which aren't counted, often outweigh it.", "The remaining notes are on the crystal's structure and ground state.", "Another structure of this formula, one built by analogy with a form of LiCoF₄, in space group P2_1/c, lies 17 meV per atom below the crystal.", "The electrons with a U may settle in several states, and this is the lowest that a search found in this cell."]}, "run_times": {"this_property": ["Our DFT code, r²SCAN+U single point with electric field gradients (6 atoms, 512 k-points, spin-polarised): 16 s on 4 vCPUs (AMD EPYC).", "Our DFT code, r²SCAN+U single point (6 atoms, 512 k-points, spin-polarised): 17 s on 4 vCPUs (AMD EPYC).", "Together these used 2.2 vCPU-minutes."]}}